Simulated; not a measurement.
{"formula": "CsNpTiS4", "space_group": "P-1", "property": "refractive index and optical absorption", "method": {"name": "r²SCAN+rVV10 by independent particles, moved to HSE06's gap, without excitons, local fields, phonons or spin–orbit coupling", "program": "dft", "known_error": "We have no test on magnets, and in our tests on 54 other crystals with direct gaps over 1.2 eV, it missed the refractive index measured below the gap by 3% on average."}, "notes": ["In a magnet one shift for all transitions is crude, and those within an ion's own shell, which colour many such crystals, are missing. With Np, spin–orbit coupling could lower the edge by anything from almost nothing to about 1.2 eV, and no value from this spectrum is corrected for that. If p, d or f levels of Np form a band edge, spin–orbit coupling mixes them, which can brighten a weak or forbidden transition, though not one that parity forbids, and can shrink the spread between polarisations. r²SCAN+rVV10 misplaces the f levels of Np, so the transitions from or to them are unreliable.", "Spin–orbit coupling, which is left out, splits a partly filled f shell, and may change the gap and this spectrum markedly.", "The onsets share the error of HSE06's gap. We have no test on such magnets, and in our tests on four magnetic dioxides of actinides HSE06 missed the measured gap by 0.3 eV on average.", "Coordinates of k are in the reciprocal axes of the conventional cell.", "The remaining notes are on the crystal's structure and ground state.", "A partly filled 5f shell has several states in r²SCAN, and a calculation can end in one that is up to 0.1 eV per atom above the lowest, with another gap and another ranking of the magnetic orders. An order of the 5f electrons can distort a crystal far more here than it really does: in our tests it strained a cubic one by 3.5%.", "The ground state's moments on neptunium are the spins alone, without the orbital moments that spin–orbit coupling brings. The real moments on neptunium, and their order, may be quite different, or they may vanish.", "r²SCAN puts the filled 5f levels of neptunium too high and the empty ones too low, so the real gap may be much wider than r²SCAN's.", "With spin–orbit coupling a gap in r²SCAN+rVV10 is usually too narrow, so it needn't be nearer the real one than the gap without.", "r²SCAN+rVV10 can choose the wrong magnetic order, or give one to a crystal that really has none."], "structure": {"cell": {"a": 6.703, "b": 6.823, "c": 9.421, "alpha": 89.36, "beta": 70.58, "gamma": 81.82}, "sites": [["Cs", "2i", 0.2313, 0.2492, 0.0585], ["Np", "2i", 0.2756, 0.2965, 0.5479], ["Ti", "2i", 0.2754, 0.7555, 0.3342], ["S", "2i", 0.0644, 0.7169, 0.5697], ["S", "2i", 0.0694, 0.7601, 0.1885], ["S", "2i", 0.4736, 0.5159, 0.7127], ["S", "2i", 0.4849, 0.9949, 0.3166]], "relaxed_in": "r²SCAN+rVV10", "starting_structure": "a calculated one from the Alexandria database"}, "values": {"refractive_index_at_long_wavelengths": 2.31, "electronic_permittivity": 5.32, "refractive_index_at_589_nm": 2.53, "refractive_index_at_589_nm_by_polarisation": {"at 30° from c": 2.31, "at 30° from b": 2.55, "at 14° from a": 2.7}, "birefringence_at_long_wavelengths": 0.236, "birefringence_at_589_nm": 0.397, "abbe_number": null, "onset_of_direct_absorption_at_1_per_μm_eV": 2.47, "onset_above_band_gap_eV": 0.02, "onset_of_direct_absorption_at_10_per_μm_eV": 2.63, "direct_absorption_at_589_nm_per_μm": 0, "efficiency_of_an_ideal_solar_cell_0.5_μm_thick_by_direct_absorption_percent": 12.9}, "ground_state": {"method": "r²SCAN+rVV10", "program": "dft", "energy_above_hull_meV_per_atom": 30, "magnetic_order": "antiferromagnetic"}, "notes_on_the_results": {"notes": ["Every transition is moved up by 1.07 eV, which makes the least direct gap 2.47 eV, as in HSE06. The band gap in HSE06 is 2.45 eV, and without phonons nothing is absorbed between the two.", "The transition across r²SCAN+rVV10's least direct gap, at a point near k = (0.33, 0.04, 0.05), is weak: its Kane energy 2|p|²/m is 0.08 eV, as a mean over polarisations. The first transition at that point whose mean Kane energy is 1 eV or more lies 2.90 eV higher.", "Some polarisation reaches 1 per μm at 2.47 eV, and at 2.57 eV all of them do, a spread of 0.10 eV. The first polarisation lies at 10° from b and the last at 31° from c, 82° apart.", "Up to 9 eV, the mean ε₂, smoothed by 0.1 eV, has peaks of 3.3 at 2.9 eV and 6.4 at 5.2 eV.", "The mean index rises by 0.3799 from 656 to 486 nm, for an Abbe number of 4.0, which doesn't count, since the crystal absorbs at or near those wavelengths.", "Sunlight (AM1.5G) offers 6.9 mA/cm² above the band gap of 2.45 eV, of which a film 500 nm thick on a mirror, with no reflection at its front, absorbs 6.5. With only the radiative loss of a perfect absorber with that gap, a film's efficiency would be 12.9%.", "The remaining notes are on the crystal's structure and ground state.", "The crystal's relaxation began in space group P2_1/m with 14 atoms in the primitive cell, and didn't keep that symmetry."]}, "run_times": {"this_property": ["HSE06 single point with band energies, 2 runs (14 atoms, 18 k-points, bands at 10 k-points, spin-polarised): 21 to 25 min each on 16 vCPUs (Intel Xeon).", "PBEsol+U single point, 2 runs (14 atoms, 12 k-points, spin-polarised): 42 s to 1.9 min each on 4 vCPUs (Intel Xeon).", "PBEsol+U search for the lowest filling of the orbitals (14 atoms, 12 k-points, spin-polarised, light settings): 4.1 min on 4 vCPUs (Intel Xeon).", "r²SCAN+rVV10 single point with independent-particle optics, 2 runs (14 atoms, 120 k-points, spin-polarised): 11 min (1 k-point for the optics, 57 empty bands) and 51 min (106 empty bands, k·p interpolation between the k-points) on 16 vCPUs (Intel Xeon).", "Together these used 29 vCPU-hours."]}}